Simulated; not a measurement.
{"formula": "ScZrSeS", "space_group": "R3m", "property": "electric field gradients and quadrupole couplings", "method": {"name": "r²SCAN", "program": "dft", "known_error": "In our tests on 74 crystals, 83 quadrupole couplings of various elements lay typically 10% from the measured ones, and within 25% four times in five, though small ones can be far off."}, "notes": ["The gradients are for atoms at rest. Vzz is the tensor's principal value of largest size. A coupling is the size of eQVzz/h, for the isotope's tabulated quadrupole moment Q (Stone, IAEA, INDC(NDS)-0833, 2021)."], "caution": "Some of these results are doubtful; see the notes after them.", "structure": {"cell": {"a": 3.636, "c": 19.854}, "sites": [["Sc", "3a", 0, 0, 0], ["Zr", "3a", 0, 0, 0.181], ["Se", "3a", 0, 0, 0.4212], ["S", "3a", 0, 0, 0.5921]], "relaxed_in": "r²SCAN", "starting_structure": "a calculated one from the Alexandria database"}, "values": {"sites": {"Sc": {"Vzz_1e21_V_per_m2": -0.9, "asymmetry": 0.0, "Vzz_axis": "along c", "isotope": "45Sc", "quadrupole_coupling_size_MHz": 4.78, "highest_NQR_line_MHz": 1.02}, "Zr": {"Vzz_1e21_V_per_m2": 1.18, "asymmetry": 0.0, "isotope": "91Zr", "quadrupole_coupling_size_MHz": 5.01, "highest_NQR_line_MHz": 1.5}, "Se": {"Vzz_1e21_V_per_m2": 3.51, "asymmetry": 0.0}, "S": {"Vzz_1e21_V_per_m2": -0.87, "asymmetry": 0.0, "isotope": "33S", "quadrupole_coupling_size_MHz": 1.45, "highest_NQR_line_MHz": 0.727}}}, "ground_state": {"method": "r²SCAN", "program": "dft", "energy_above_hull_meV_per_atom": 111, "magnetic_order": "none"}, "notes_on_the_results": {"notes": ["At Zr, Se and S, a coarser mesh of k-points may change the gradient by up to a quarter, or by 0.04 × 10²¹ V/m² where it is small."]}, "run_times": {"this_property": ["r²SCAN single point with electric field gradients, 2 runs (4 atoms): 18 s (6,125 k-points) and 37 s (16,384 k-points) on 16 vCPUs (Intel Xeon)."]}}